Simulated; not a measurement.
{"formula": "CsMnSb", "space_group": "P4/nmm", "property": "magnetic ordering temperature, exchange couplings and magnons", "method": {"name": "r²SCAN linear response, with a classical Monte Carlo", "program": "The DFT code and UppASD 6.0.2"}, "notes": ["The spins are turned slightly, with all the electrons free to relax, and the energy is mapped on E = −Σ J e·e over pairs of unit vectors, so a positive J favours parallel spins.", "The magnons are from linear spin-wave theory without anisotropy.", "The Curie–Weiss temperature is much rougher than an ordering temperature, and can have the wrong sign where couplings compete.", "A coupling's neighbours are the number of such pairs that an atom of its first site has, on average.", "With the same couplings, quantum spins S would have mean-field and Curie–Weiss temperatures (S + 1)/S times as large as these classical ones.", "The values leave out spin–orbit coupling.", "The remaining notes are on the crystal's structure and ground state.", "Without a U, the gap in r²SCAN+rVV10 of a compound with moments on an open d shell can be several times too narrow.", "With spin–orbit coupling a gap in r²SCAN+rVV10 is usually too narrow, so it needn't be nearer the real one than the gap without.", "r²SCAN+rVV10 can choose the wrong magnetic order, or give one to a crystal that really has none."], "caution": "Some of these results are doubtful; see the notes after them.", "values": {"neel_temperature_K": 242, "mean_field_temperature_K": 646, "curie_weiss_temperature_K": -1160, "model_keeps_the_order": true, "magnon_bandwidth_meV": 70, "fastest_magnon_speed_km_per_s": 23, "slowest_magnon_speed_km_per_s": 7.4, "mean_spins_with_what_they_induce_μB": {"Mn": 4.75}, "chief_couplings": [{"pair": "Mn–Mn", "distance_Å": 3.34, "neighbours": 4, "spins": "opposed", "J_meV": -57.5}, {"pair": "Mn–Mn", "distance_Å": 4.73, "neighbours": 4, "spins": "parallel", "J_meV": -16.0}, {"pair": "Mn–Mn", "distance_Å": 7.47, "neighbours": 8, "spins": "opposed", "J_meV": -0.23}, {"pair": "Mn–Mn", "distance_Å": 8.91, "neighbours": 2, "spins": "opposed", "J_meV": -0.38}]}, "structure": {"origin_choice": 2, "cell": {"a": 4.726, "c": 8.914}, "sites": [["Cs", "2c", 0.25, 0.25, 0.358], ["Mn", "2a", 0.75, 0.25, 0], ["Sb", "2c", 0.25, 0.25, 0.8306]], "relaxed_in": "r²SCAN+rVV10", "starting_structure": "a calculated one from the Materials Project"}, "ground_state": {"method": "r²SCAN+rVV10", "program": "dft", "energy_above_hull_meV_per_atom": 0, "magnetic_order": "antiferromagnetic"}, "notes_on_the_results": {"notes": ["In this calculation it is an insulator.", "All of one atom's couplings add up to: Mn +167 meV. In such a sum each counts as positive where it favours this order. The model fades them out between 7 and 14 Å, and each sum is of the faded ones, though the chief couplings are given whole. In the model, parallel spins lie 233 meV per spin above this order, with the structure held.", "In the model this order is stable against every small turn, so no spiral, canting or other order lies lower.", "In one direction its order has next to no stiffness, since its layers or chains are hardly coupled or since couplings cancel, and a lone layer or chain of such spins never quite orders. So the Monte Carlo's figure is only an estimate: the temperature at which the order spreads across the finite sample that was simulated, or across one of its layers. Whether and where the real crystal orders would depend on its anisotropy and on quantum fluctuations, which are left out.", "The response is on a k-mesh of 50 points, with a smearing of 0.05 eV.", "For Cr, Mn, Fe and Ni, r²SCAN's couplings are usually too strong (judging by Alaei et al., arXiv:2504.15764). Classical spins order too low, which partly hides that in the temperature."]}, "run_times": {"this_property": ["r²SCAN single point (12 atoms, 36 k-points, spin-polarised, light settings): 14 s on 4 vCPUs (AMD EPYC).", "r²SCAN single point with exchange couplings (12 atoms, 50 k-points, spin-polarised): 4.9 min on 16 vCPUs (Intel Xeon).", "UppASD, classical Heisenberg Monte Carlo temperature scan with the model's ground state and spin waves (4 spins and 260 couplings per cell, supercells of some thousands of spins): 9.6 min on 2 vCPUs (AMD EPYC).", "Together these used 99 vCPU-minutes."]}}